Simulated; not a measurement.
{"formula": "Tl3SbS3", "space_group": "R3m", "property": "relaxed structure and formation energy", "method": {"name": "r²SCAN+rVV10", "program": "our DFT code", "known_error": "On compounds with a large volume per atom in our tests, it missed measured formation enthalpies by 0.06 eV per atom and volumes by 1.7% on average. Its competing phases and elements may have used any of our builds. Put on one zero, their energies agreed within 0.13 meV per atom in nine of ten, but about one magnetic run in fifty ended in another state."}, "notes": ["A learned potential took the relaxation's first steps, and DFT finished it. No distortion of lower symmetry was looked for, except any that an order of spins or orbitals brings, so the crystal may be unstable against one.", "The values with spin–orbit coupling rest on a further run, with no atom moved. All the others leave it out. In our tests on six compounds, our DFT code and VASP differed by 0.01 eV per atom on average in the coupling's effect on the formation energy.", "The hull is built from a list of measured and predicted phases of these elements, in the same method. Most of those were relaxed by a learned potential and then loosely by DFT, which in a few left the potential's cell as it was.", "Without spin–orbit coupling, which lowers free atoms of Tl, Pb, Bi and Po, the cohesive energy is too high.", "The formation energy is relative to hcp Tl, rhombohedral Sb and orthorhombic S₈.", "The gap in r²SCAN+rVV10 is typically 20 to 30% too narrow, by our tests.", "With spin–orbit coupling a gap in r²SCAN+rVV10 is usually too narrow, so it needn't be nearer the real one than the gap without."], "caution": "Some of these results are doubtful; see the notes after them.", "values": {"formation_energy_eV_per_atom": -0.427, "energy_above_hull_meV_per_atom": 0, "cohesive_energy_eV_per_atom": 3.15, "band_gap_eV": 1.59, "gap_is_direct": true, "least_direct_gap_eV": 1.59, "density_g_per_cm3": 7.13, "volume_Å3_per_atom": 27.65, "magnetic_order": "none", "formation_energy_with_spin_orbit_eV_per_atom": -0.368, "band_gap_with_spin_orbit_eV": 1.27, "least_direct_gap_with_spin_orbit_eV": 1.48, "dimensions_of_bonding": 3, "is_polar": true, "nearest_neighbours_Å": {"Sb–S": 2.44, "Tl–S": 3.02}, "neighbours": {"Tl": "5 S (2 at 3.02, 1 at 3.04 and 2 at 3.49 Å) and 2 Tl at 3.66 Å", "Sb": "3 S at 2.44 Å [SbS₃ trigonal pyramid]", "S": "1 Sb at 2.44 Å and 5 Tl (2 at 3.02, 1 at 3.04 and 2 at 3.49 Å)"}, "shortest_distances_of_other_pairs_Å": {"Tl–Sb": 3.81}, "lowest_mixture_of_other_formulas": [{"formula": "TlSbS2", "space_group": "P-1", "share_of_atoms": 0.571, "formation_energy_eV_per_atom": -0.419}, {"formula": "Tl2S", "space_group": "P3", "share_of_atoms": 0.429, "formation_energy_eV_per_atom": -0.418, "structure_is_from": "the Materials Project"}], "energy_above_that_mixture_meV_per_atom": -8}, "measured": ["The measured thermal conductivity of the lattice is 0.42 W/(m K), at 300 K (quoted by Skoug, thesis, 2011).", "The measured highest infrared-active phonon that isn't an LO mode is 326 cm⁻¹, at liquid-nitrogen temperature, by infrared spectroscopy, on a powder in CsI pellets (Soptrajanov et al., Neues Jahrbuch für Mineralogie, Abhandlungen, 1993).", "Measured: band gap 1.48 eV (direct).", "Measured: band gap 1.8 eV."], "structure": {"cell": {"a": 9.525, "c": 7.39}, "sites": [["Tl", "9b", 0.128, 0.872, 0], ["Sb", "3a", 0, 0, 0.5694], ["S", "9b", 0.13, 0.87, 0.411]], "relaxed_in": "r²SCAN+rVV10", "before_relaxation": {"source": "a calculated one from the Materials Project", "space_group": "R3m", "cell": {"a": 9.669, "c": 7.525}, "sites": [["Tl", "9b", 0.1296, 0.8704, 0], ["Sb", "3a", 0, 0, 0.5609], ["S", "9b", 0.1284, 0.8716, 0.4055]]}}, "notes_on_the_results": {"notes": ["Through its 5 S, Tl shares edges with 4 Tl and 1 Sb, and corners with 12 Tl (Tl–S–Tl 63 to 152°) and 3 Sb. Through its 3 S, Sb shares edges with 3 Tl, and corners with 9 Tl.", "Another structure of this formula, one built by analogy with a form of Tl₃SbSe₃, in space group P2_13, is level with the crystal, and has nearly the same volume.", "The relaxed crystal is itself among the listed phases, one from the Materials Project, and the Materials Project or the COD lists a sample in its space group.", "No moments survive from a start with parallel spins.", "The band gap is direct, at the zone-boundary point k = (0, 1, 0.5). Here k is in the reciprocal axes of the conventional cell."]}, "run_times": {"relaxation_and_ground_state": ["Our DFT code, r²SCAN+rVV10 single point, 2 runs (7 atoms): 6 s (28 k-points) and 12 s (54 k-points, spin-polarised) on 4 vCPUs (AMD EPYC).", "Our DFT code, r²SCAN+rVV10 relaxation (7 atoms, 54 k-points, 8 steps): 15 s on 4 vCPUs (AMD EPYC).", "Our DFT code, r²SCAN+rVV10 relaxation (7 atoms, 6×6×6 k-mesh, 5 steps): 9 s on 16 vCPUs (AMD EPYC).", "Our DFT code, r²SCAN+rVV10 single point with band energies, 3 runs (7 atoms, 54 k-points): from 6 s (bands at 12 k-points) to 14 s (bands at 62 k-points) on 4 vCPUs (AMD EPYC), summing to 31 s.", "Our DFT code, r²SCAN+rVV10+SOC single point with band energies (7 atoms, 28 k-points, bands at 10 k-points): 12 s on 4 vCPUs (AMD EPYC).", "Our DFT code, r²SCAN+rVV10+SOC single point with band energies (7 atoms, 28 k-points, with a search for the band edges over many further k-points): 8 s on 16 vCPUs (AMD EPYC).", "Together these used 9.6 vCPU-minutes."]}}